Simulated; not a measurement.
{"formula": "GeSi2O6", "space_group": "C2/c", "property": "point defect", "of": {"defect": "O vacancy", "site": ["O", "8f", 0.1145, 0.1161, 0.5543]}, "method": {"name": "HSE06 supercell at one k-point, with the atoms held where r²SCAN left them after a search in PBEsol, and corrected for its size", "program": "VASP 6.6.1, with our DFT code for the band gap and the permittivities, and pydefect 0.10.1 for the correction", "known_error": "Seven anion vacancies' levels were 0.5 eV from measured ones on average."}, "notes": ["Only the nearest neighbours are listed, so longer bonds may be left out.", "The remaining notes are on the crystal's structure and ground state.", "The gap in r²SCAN is typically 20 to 30% too narrow, by our tests."], "caution": "Some of these results are doubtful; see the notes after them.", "structure": {"cell": {"a": 10.458, "b": 10.718, "c": 5.202, "beta": 120.38}, "sites": [["Ge", "4e", 0, 0.2088, 0.25], ["Si", "8f", 0.2117, 0.4201, 0.2928], ["O", "8f", 0.1145, 0.1161, 0.5543], ["O", "8f", 0.1092, 0.297, 0.1539], ["O", "8f", 0.1745, 0.4807, 0.5319]], "relaxed_in": "r²SCAN", "starting_structure": "a calculated one from the Alexandria database"}, "values": {"host_band_gap_eV": 6.63, "stable_charges": [2, 0], "further_charges_may_be_stable": true, "transition_levels": [{"charges": "+2/0", "above_valence_band_eV": 2.28, "below_conduction_band_eV": 4.35}]}, "ground_state": {"method": "r²SCAN", "program": "our DFT code", "energy_above_hull_meV_per_atom": 42, "magnetic_order": "none"}, "notes_on_the_results": {"notes": ["Charges from +2 to 0 were calculated, in a supercell of 72 atoms whose images lie 10.5 Å apart. There, at one mean-value k-point, away from Γ, VASP relaxed ten defect structures with PBEsol, and then, with r²SCAN, the best at each charge that the defect held. A relaxation stops, often at its first step in the second functional, once it is predicted to gain under 4 meV more in the first or 8 meV in the second, and that gain is counted. One that runs out of steps may have up to 50 meV left. The size correction (after Kumagai and Oba) uses a static permittivity of 3.7 to 5.1 by axis. Of three sites it is on the one that is lowest at a charge of +2, by 1.52 and 1.58 eV in PBEsol. Its other charges were started only there, and on another site its levels may differ.", "VASP then ran HSE06 on three of the defect's structures and on the perfect cell, with the atoms held. Those are the states that were stable in r²SCAN or might become so, and the hybrid hasn't tested any other charge. The valence-band top is the perfect cell's highest level, moved by r²SCAN's step from its k-point to the true top, and the gap of 6.6 eV is HSE06's by our DFT code.", "As the Fermi level rises through the gap, the defect's charge goes from +2 to 0. (+2/0) lies 2.28 eV above the valence-band top and 4.35 eV below the conduction-band bottom. It takes more than one electron at once (negative U), and there the charge +1 lies 0.77 eV higher. No negative state was found to be stable in the gap.", "Counting from the valence-band top, the study from r²SCAN's energies, in the same gap, has (+2/0) at 2.30 eV.", "At a charge of +2, one Si atom nearby moves 1.2 Å away from the site, and then has 4 O at 1.58 to 1.85 Å. At a charge of 0, its nearest Si (at first 1.62 Å away) moves about 0.3 Å inwards, and its nearest Ge (at first 1.74 Å away) moves about 0.25 Å inwards.", "No run was made at a negative charge, since the search stops where PBEsol shows no level of the defect's own for more electrons, so such a state isn't ruled out.", "HSE06 often makes so wide a gap too narrow, by a few tenths of an eV or, in the widest, by over 2 eV, so levels may lie further from one edge or both than is given, and one just inside the true gap may be missed.", "The remaining notes are on the crystal's structure and ground state.", "The crystal's relaxation moved far from the starting structure."]}, "run_times": {"this_property": ["Our DFT code, r²SCAN single point (18 atoms, 45 k-points): 8 s on 4 vCPUs (Intel Xeon 6975P-C).", "Our DFT code, HSE06 single point (18 atoms, 24 k-points): 36 s on 16 vCPUs (AMD EPYC).", "Our DFT code, r²SCAN single point with band energies (18 atoms, 90 k-points, bands at 4 k-points): 16 s on 4 vCPUs (AMD EPYC).", "Our DFT code, r²SCAN DFPT Γ-point phonons, permittivity and Born charges with their ground state (18 atoms, 45 k-points, further k-points of its own for the field's response): 29 s on 16 vCPUs (AMD EPYC).", "pydefect, finite-size charge corrections, 10 runs: 2 to 3 s each on 4 vCPUs, summing to 22 s.", "Its runs, timed or not, include those on the perfect crystal, and the semilocal search for the defect's structures."]}}